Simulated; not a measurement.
{"formula": "ZnTaO3F", "space_group": "P-1", "property": "point defect", "of": {"defect": "Ta vacancy"}, "method": {"name": "r²SCAN supercell at one k-point, searched from several starting structures in PBEsol, corrected for its size, and set against HSE06's band edges", "program": "VASP 6.6.1, with our DFT code for the band edges and the permittivity, and pydefect 0.10.1 for the correction"}, "notes": ["Charges from +3 to −5 were calculated, in a supercell of 72 atoms whose images lie 9.9 Å apart. There, at one mean-value k-point, away from Γ, VASP relaxed 76 defect structures with PBEsol, and then, with r²SCAN, the best at each charge that the defect held. A relaxation stops, often at its first step in the second functional, once it is predicted to gain under 4 meV more in the first or 8 meV in the second, and that gain is counted. One that runs out of steps may have up to 50 meV left. The size correction (after Kumagai and Oba) uses a static permittivity of 8.0 to 17.6 by axis.", "The band edges are HSE06's, by our DFT code, 6.0 eV apart. Aligned by the mean electrostatic potential, HSE06's valence-band top lies 0.87 eV below r²SCAN's, and its conduction-band bottom 0.38 eV above r²SCAN's, whose gap is 4.72 eV with the supercell's settings. These values leave out spin–orbit coupling, which narrows the ground state's gap by 0.02 eV. Unless it is said below, a deep level stays put while those edges move, so its depth changes by that edge's shift.", "Each charge's spin was chosen at a k-point that splits degenerate levels, and in PBEsol unless another came close there, so a higher one may be the true one. Only the nearest neighbours are listed, so longer bonds may be left out.", "The remaining notes are on the crystal's structure and ground state.", "In a wide-gap oxide of Ti, V, Nb, Ta, Mo or W, the gap in r²SCAN is typically 0 to 15% below the measured edge of absorption, by our tests."], "caution": "Some of these results are doubtful; see the notes after them.", "structure": {"cell": {"a": 3.788, "b": 6.655, "c": 6.503, "alpha": 69.05, "beta": 88.51, "gamma": 87.3}, "sites": [["Zn", "2i", 0.1253, 0.3488, 0.2076], ["Ta", "2i", 0.2494, 0.1603, 0.7856], ["O", "2i", 0.212, 0.384, 0.9021], ["O", "2i", 0.2431, 0.3097, 0.4955], ["O", "2i", 0.2504, 0.9191, 0.1417], ["F", "2i", 0.2679, 0.8665, 0.739]], "relaxed_in": "r²SCAN", "starting_structure": "a calculated one from the Open Quantum Materials Database"}, "values": {"stable_charges": null, "transition_levels": null, "formation_energy_with_fermi_level_at_valence_band_top_eV": null, "formation_energy_with_fermi_level_in_mid_gap_eV": null}, "ground_state": {"method": "r²SCAN", "program": "our DFT code", "energy_above_hull_meV_per_atom": 33, "magnetic_order": "none"}, "notes_on_the_results": {"notes": ["The defect's levels aren't settled, since at a charge of +1 and −1 a run didn't finish or didn't settle, and at a charge of −3 and −5 the whole cell rearranged. Started from the same rearrangement, the perfect supercell gains nothing that matters in PBEsol, so the rearrangement is the defect's own, and reaches too far for this cell.", "The study goes on without counting those runs of the defect, so none of the numbers below is settled. That leaves no calculated state at a charge of −5, though one there may be stable. It may lie far lower, so any formation energy below may be far too high, and any charge beyond those that were calculated is a guess. As the Fermi level rises through the gap, the defect's charge goes from +3 to +2, then 0, then −1, then −2, then −4. (+3/+2) lies 0.19 eV above the valence-band top and 5.79 eV below the conduction-band bottom. (+2/0) lies 1.58 eV above the valence-band top and 4.40 eV below the conduction-band bottom. It takes more than one electron at once (negative U), and there the charge +1 lies 0.28 eV higher. (0/−1) lies 1.78 eV above the valence-band top and 4.20 eV below the conduction-band bottom. (−1/−2) lies 2.55 eV above the valence-band top and 3.43 eV below the conduction-band bottom. (−2/−4) lies 3.55 eV above the valence-band top and 2.42 eV below the conduction-band bottom. It takes more than one electron at once (negative U), and there the charge −3 lies 0.43 eV higher.", "At a charge of −4, with one unpaired electron and 70% of the atoms' spin on one O, one O atom nearby moves 1.5 Å away from the site, and then has 1 Zn at 1.94 Å and 1 Ta at 2.14 Å. At a charge of −2, with one unpaired electron and 95% of the atoms' spin on two O, one O atom nearby moves 2.3 Å, into the empty site, and then has 1 O at 1.32 Å. At a charge of −1, with two unpaired electrons and 94% of the atoms' spin on two O, one O atom nearby moves 1.7 Å, and then has 1 O at 1.22 Å. At a charge of 0, with one unpaired electron and 93% of the atoms' spin on two O, one O atom nearby moves 1.8 Å, into the empty site, and then has 2 O at 1.26 to 1.50 Å. At a charge of +2, with one unpaired electron and 81% of the atoms' spin on two O, one O atom nearby moves 3.2 Å, into the empty site, and then has 1 O at 1.35 Å, while one other O atom moves 2.3 Å, and 4 atoms have between them formed 2 O–O bonds of 1.23 to 1.35 Å.", "Formation energy, not settled: 4.87 eV with the Fermi level in mid-gap (3.18 eV at the valence-band top and −5.95 eV at the conduction-band bottom), under the conditions of growth that favour the defect most, with a chemical potential, counted from the element at 0 K, of −8.18 eV for Ta, in equilibrium with O₂ gas at 1000 K and 1 bar, solid ZnTa₂O₆ from the Materials Project and solid Zn₃Ta₂O₈ from the Materials Project. Under the conditions that favour it least, it costs 5.59 eV more. Where the energy is below zero, the defect would form until it had moved the Fermi level. These energies put the crystal 33 meV per atom above its competing phases of other formulas, so it is taken as level with them, which narrows the chemical potentials' range or fixes them.", "At a charge of −4 the defect can capture a hole from the valence-band top, which frees 3.13 eV. Its luminescence isn't settled, since its levels aren't, so these numbers are only for information. The atoms then rearrange, by 29.2 amu^½ Å in mass-weighted distance, and give 1.87 eV to phonons, so the emission peaks at 1.25 eV. Of that relaxation, 0.30 eV is the correction for the cell's size, mostly for the ions' polarisation beyond it. The motion and its forces are only those within the cell. An atom moves by 1.5 Å or more, so that distance is too long if a like site lies nearer. By the forces that set off that motion, the phonons' mean energy is 19 meV, and so the Huang–Rhys factor is 99. That makes the band 0.44 eV wide at half its height in the cold, and 0.75 eV at 300 K. The two states' parabolas cross 0.21 eV up, which is the classical barrier to capture without light. Any error in HSE06's gap passes into these energies. This capture is at the level (−3/−4), 3.13 eV above the valence-band top and 2.85 eV below the conduction-band bottom. That isn't among the levels above, since the state at a charge of −3 misses being stable by 0.43 eV where it comes nearest. In that state, one Zn atom nearby moves 2.6 Å, and then has 3 O at 1.87 to 2.08 Å, and two O have formed a bond of 1.48 Å.", "At a charge of +3, +1, −1, −3 and −5 at least one starting structure didn't settle, or rearranged the whole cell, and is left out. At a charge of −3 or above, the vacancy's holes can bond the anions around it in many ways. So further starting structures brought those anions together, or moved one towards the empty site. The most promising new structures, if any, were also relaxed in r²SCAN, and count where it finds them clearly lower. A still lower one isn't ruled out. That near the valence-band top, and at so high a charge, (+3/+2) may not lie in the gap at all, given the error of the correction for the cell's size.", "These further numbers aren't settled. States at a charge of −3 and −5 aren't counted, since the whole cell rearranged. If they are counted, then by r²SCAN's own states, at +3, +2, +1, 0, −1, −2, −3, −4 and −5, (−2/−5) lies 2.81 eV below the conduction-band bottom, and the uncounted state at a charge of −3 misses being stable by 0.23 eV."], "on_the_method": {"known_error": "This sort of defect wasn't checked systematically, but donors' levels deeper than 0.1 eV were 0.4 eV from measured ones on average, and anion vacancies' 0.6 eV; formation energies were 0.5 eV off for Schottky and Frenkel pairs, nearly all in halides, and a like calculation of neutral oxygen vacancies was 0.8 eV off."}}, "run_times": {"this_property": ["Our DFT code, r²SCAN single point (12 atoms, 54 k-points): 10 s on 4 vCPUs (AMD EPYC).", "Our DFT code, HSE06 single point with band energies (12 atoms, 45 k-points, bands at 8 k-points): 94 s on 16 vCPUs (AMD EPYC).", "Our DFT code, r²SCAN single point with band energies (12 atoms, 128 k-points, bands at 4 k-points): 14 s on 4 vCPUs (AMD EPYC).", "Our DFT code, r²SCAN DFPT Γ-point phonons, permittivity and Born charges with their ground state (12 atoms, 54 k-points, further k-points of its own for the field's response): 24 s on 16 vCPUs (AMD EPYC).", "pydefect, finite-size charge corrections, 90 runs: 2 to 4 s each on 4 vCPUs, summing to 4.2 min.", "Its runs, timed or not, include those on the perfect crystal, and any on an element, but not those behind its hull of competing phases."]}}